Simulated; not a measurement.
{"formula": "ScAlN2", "space_group": "Pmc2_1", "property": "a calculation that gave no result", "of": {"calculation": "a search for hops corrected by DFT", "settings": {"ion": "N", "by": "vacancy", "directions": 1}}, "method": {"name": "a search for hops corrected by DFT, for the crystal as relaxed in r²SCAN", "program": "UPET 0.3.1, and the DFT code"}, "notes": ["The remaining notes are on the crystal's structure and ground state.", "The gap in r²SCAN is typically 20 to 30% too narrow, by our tests."], "structure": {"cell": {"a": 3.323, "b": 5.904, "c": 4.952}, "sites": [["Sc", "2a", 0, 0.1755, 0], ["Al", "2b", 0.5, 0.3403, 0.4814], ["N", "2a", 0, 0.1831, 0.5643], ["N", "2b", 0.5, 0.3594, 0.1015]], "relaxed_in": "r²SCAN", "starting_structure": "an ordered model of a disordered alloy, made by putting other elements into a structure from the Materials Project or the Crystallography Open Database and relaxing it with the learned potential PET-OMat"}, "ground_state": {"method": "r²SCAN", "program": "dft", "energy_above_hull_meV_per_atom": 197, "magnetic_order": "none"}, "notes_on_the_results": {"notes": ["No barrier is given for N by vacancies, since DFT didn't settle the saddle in 10 steps from the learned potential's structure. The search ran in the learned potential PET-MAD, in a supercell of 64 atoms that repeats every 9.9 Å, with the crystal's lattice held. The vacancy is made by removing N³⁻, against a uniform background charge. A real vacancy may take a lower charge than that. As the potential relaxes it in this supercell, without DFT, the vacancy is lowest at N2. It is 0.24 eV higher at N1. In r²SCAN, N1 is the lowest, and N2 is 0.25 eV higher. Energies are counted from the vacancy's lowest form, and the potential's values, in the same supercell, are in brackets. Those come from structures that the potential relaxed and DFT didn't. The vacancy's hop calculated in r²SCAN is one from N1 to N1, of 3.32 Å along a, with its saddle at 2.07 eV (2.41). DFT's steps broke off before they had settled the saddle at 2.07 eV, so that energy is only the last step's, and is no result. The potential's own energies, on structures that it relaxed and DFT didn't, give 2.41 eV in this supercell. Taken as they stand, DFT's give a path along a at 2.07 eV. That figure comes from a run that broke down, so it is no result. The potential's own figures are also in doubt, since the top of a hop that may decide the barrier changes from 2.57 to 0.85 eV between supercells of 64 and 256 atoms. So large a fall of the potential's barrier probably isn't an effect of the cell's size. In 16 of 18 such falls that we tested, the saddle had slid off as it was relaxed again in the larger cell. Within one search, any second potential only recalculates the energies, with no atom moved, and its figures aren't given here.", "The remaining notes are on the crystal's structure and ground state.", "Another structure of this formula, one from the Materials Project in space group Pna2_1, lies 20 meV per atom below the crystal."]}, "run_times": {"this_calculation": ["The learned potential PET-MAD, relaxations and nudged elastic bands for a vacancy's hops (63 atoms, at least 9 paths, minima and saddles relaxed again with 255 atoms): 7.3 min on 16 vCPUs (Intel Xeon).", "The learned potential PET-MAD, finite-difference Hessian to precondition DFT's steps, 3 runs (63 atoms): 40 to 42 s each on 4 vCPUs (AMD EPYC), summing to 2.0 min.", "r²SCAN single point, 20 runs (63 atoms, 1 k-point, charged cell): 7 to 16 s each on 4 vCPUs (AMD EPYC), summing to 3.3 min.", "Together these used 2.3 vCPU-hours."]}}